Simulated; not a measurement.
{"formula": "LaCoHf2N4", "space_group": "Cmcm", "property": "orbital make-up of the electronic states", "method": {"name": "r²SCAN, with Löwdin's projections of the states", "program": "our DFT code", "known_error": "In our tests on 61 crystals, our DFT code and VASP agreed within 0.05 eV on a centre and 1 point on a share nine times in ten, but another choice of orbitals often changes a share by 10 to 60% of itself, and typically moves a centre by 0.1 eV, or by 0.3 for an early metal's d and 0.7 for a metal's p."}, "notes": ["Our DFT code projects the states on free atoms' orbitals, made orthogonal by Löwdin's method, and our own script averages over energy, so counts and shares are approximate.", "A shell's centre is the mean energy of the middle 80% of its filled states, over all its element's atoms, and its marks are the means around their 10% and 90% points. Its count includes its share of the bonds, so a formally empty shell has one too.", "What a shell has below the lowest energy that is counted, as in the 2s bands of N, O and F, is left out, so its count can be short.", "Energies are from the Fermi level, and states are counted down to −12 eV. A shell may have gaps between its marks, so its centre is a mean and needn't be a level. Weight in a distant band can pull a mark far out, and the centre too.", "Densities of states are of both spins, and are converged to about 5%, except beside narrow peaks and in dips. Those at the Fermi level are averaged over about 0.1 eV, so beside a steep edge they take in its tail.", "The rest of the states lies in shells that aren't named, such as most elements' outer s, or in no orbital, as between the atoms. Most metals' empty p shells aren't projected on, so their neighbours' counts and shares take in part of that weight.", "The d shell of La is wide enough to take in part of the neighbours' states, so its weight in the filled states and at the Fermi level can be too high.", "The f shell of La is empty in the free atom, so its count is mixed in from other states, and its weight in the filled states and at the Fermi level depends much on the projection.", "These states are calculated without spin–orbit coupling, which would split Hf 5d.", "The remaining notes are on the crystal's structure and ground state.", "r²SCAN can give a metal moments that are too large, or that the real one lacks, and can choose the wrong order.", "r²SCAN puts the magnetic metals Cr, Fe and Co too low in energy beside many of their compounds, so this crystal's energy above the hull may be too high."], "caution": "The crystal's structure or ground state is in some doubt; see the notes after the results.", "values": {"filled_shells": {"La 5d": {"electrons_per_atom": 1.5, "centre_eV": -3.91, "lower_mark_eV": -6.2, "upper_mark_eV": -1.0}, "La 4f": {"electrons_per_atom": 0.3, "centre_eV": -2.69, "lower_mark_eV": -5.5, "upper_mark_eV": -0.6}, "Co 3d": {"electrons_per_atom": 7.4, "centre_eV": -2.86, "lower_mark_eV": -5.6, "upper_mark_eV": -0.8}, "Hf 5d": {"electrons_per_atom": 2.1, "centre_eV": -4.36, "lower_mark_eV": -6.3, "upper_mark_eV": -1.6}, "N 2p": {"electrons_per_atom": 4.1, "centre_eV": -4.33, "lower_mark_eV": -6.2, "upper_mark_eV": -1.9}}, "states_at_the_fermi_level_per_eV_per_atom": 0.23, "mean_states_per_eV_per_atom_in_ranges_from_the_fermi_level": {"−1.5 to 0 eV": 0.37, "−0.3 to 0 eV": 0.23, "0 to 0.3 eV": 0.23, "0 to 1.5 eV": 0.24}, "shares_at_the_fermi_level_percent": {"Co 3d": 45, "Hf 5d": 20, "N 2p": 17, "La 5d": 9, "La 4f": 3, "the rest": 4}, "states_at_the_fermi_level_per_eV_per_atom_of_its_element": {"La 5d": 0.17, "La 4f": 0.063, "Co 3d": 0.83, "Hf 5d": 0.19, "N 2p": 0.077}}, "structure": {"cell": {"a": 3.283, "b": 11.008, "c": 11.142}, "sites": [["La", "4c", 0, 0.1025, 0.25], ["Co", "4c", 0, 0.8395, 0.25], ["Hf", "8f", 0, 0.3658, 0.0535], ["N", "4a", 0, 0, 0], ["N", "4c", 0, 0.4361, 0.25], ["N", "8f", 0, 0.2631, 0.6079]], "relaxed_in": "r²SCAN", "starting_structure": "a calculated one from the Alexandria database"}, "ground_state": {"method": "r²SCAN", "program": "our DFT code", "energy_above_hull_meV_per_atom": 41, "magnetic_order": "ferromagnetic", "kind_of_order_is_decided_in_this_method": false}, "notes_on_the_results": {"notes": ["Within 1.5 eV of the Fermi level the density of states, per eV and atom and averaged over about 0.1 eV, is highest (0.66) at −1.30 eV. It stays above half of that from −2.12 to −0.83 eV, which reaches beyond those 1.5 eV. Within 1.5 eV of the Fermi level it is lowest (0.18) at −0.40 eV.", "The remaining notes are on the crystal's structure and ground state.", "The magnetic order is undecided, since the lowest states are too close to rank with confidence."]}, "run_times": {"this_property": ["Our DFT code, r²SCAN single point with density of states (16 atoms, 484 k-points, 2,646-point k-mesh for the density of states, spin-polarised): 1.9 min on 16 vCPUs (AMD EPYC)."]}}